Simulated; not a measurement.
{"formula": "Sc3Mg2Pt3", "space_group": "P6_3/mcm", "property": "plasma frequency and Fermi velocity", "method": {"name": "r²SCAN", "program": "The DFT code and BoltzTraP2 26.3.1", "known_error": "In our tests on 28 metals, its plasma frequencies missed the measured ones by 13% in the median and were mostly too high, most of all in the magnets Fe and FeSn, at 1.7 and 2.6 times the measured."}, "notes": ["BoltzTraP2 interpolated the bands from 429 irreducible k-points. The sums over the Fermi surface are at 300 K, without spin–orbit coupling. The plasma frequency is Drude's, unscreened. All electrons are taken to have one mean free path λ, which isn't calculated. Correlations that make electrons heavier are left out."], "values": {"plasma_frequency_eV": 3.08, "rms_fermi_velocity_1e5_m_per_s": 3.16, "resistivity_times_mean_free_path_1e-16_ohm_m2": 18.2, "lowest_plasma_frequency_eV": 3.01, "highest_plasma_frequency_eV": 3.12, "resistivity_times_mean_free_path_along_best_axis_1e-16_ohm_m2": 17.7, "resistivity_times_mean_free_path_along_worst_axis_1e-16_ohm_m2": 18.5}, "structure": {"cell": {"a": 7.992, "c": 5.47}, "sites": [["Sc", "6g", 0.2694, 0, 0.25], ["Mg", "4d", "1/3", "2/3", 0], ["Pt", "6g", 0.6173, 0, 0.25]], "relaxed_in": "r²SCAN", "starting_structure": "a calculated one from the Alexandria database"}, "ground_state": {"method": "r²SCAN", "program": "dft", "energy_above_hull_meV_per_atom": 0, "magnetic_order": "none"}, "notes_on_the_results": {"notes": ["The plasma frequency is 3.12 eV in the ab plane and 3.01 along c, with a root mean square of 3.08. On their own k-mesh, these sums have 0.69 states per eV and atom at the Fermi level.", "The resistivity times λ is 18.5 × 10⁻¹⁶ Ω m² in the ab plane and 17.7 along c, with a harmonic mean of 18.2."]}, "run_times": {"this_property": ["r²SCAN single point with band energies, 7 runs (16 atoms, 175 k-points): from 10 s (bands at 35 k-points) to 35 s (bands at 429 k-points) on 16 vCPUs (AMD EPYC), summing to 2.8 min.", "BoltzTraP2, band interpolation and Boltzmann transport, 4 runs (16 atoms, 10 bands): from 7 s (35 irreducible k-points) to 8 s (84 irreducible k-points) on 4 vCPUs (Intel Xeon), summing to 29 s.", "Together these used 47 vCPU-minutes."]}}